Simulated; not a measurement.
{"formula": "Ti5Sn3As", "space_group": "P6_3/mcm", "property": "relaxed structure and formation energy", "method": {"name": "r²SCAN", "program": "dft", "known_error": "On alloys and other crystals with few anions or none in our tests, it missed measured formation enthalpies by 0.05 eV per atom and volumes by 1.5% on average. Its competing phases and elements may have used any of our builds. Put on one zero, their energies agreed within 0.13 meV per atom in nine of ten, but about one magnetic run in fifty ended in another state."}, "notes": ["A learned potential took the relaxation's first steps, and DFT finished it. No distortion of lower symmetry was looked for, except any that an order of spins or orbitals brings, so the crystal may be unstable against one.", "The values with spin–orbit coupling rest on a further run, with no atom moved. All the others leave it out.", "The hull is built from a list of measured and predicted phases of these elements, in the same method. Most of those were relaxed by a learned potential and then loosely by DFT, which in a few left the potential's cell as it was.", "In our tests the cohesive energies of 22 transition metals missed by 0.4 eV per atom on average, and a compound carries its elements' errors in proportion.", "The states at the Fermi level are averaged over about 0.1 eV.", "A label such as Ti1 counts that element's sites, in the structure's order.", "Our list of phases has no other structure of this formula, so none was compared.", "r²SCAN puts grey tin, the reference for Sn, about 0.1 eV per atom too far below white tin, the metal (against the real difference in Mehl et al., arXiv:2010.07168). So a metal's formation energy can be about 0.1 eV too high for each Sn atom, as our fit to measured intermetallics also finds, with a wide scatter. That changes its energy above the hull only where elemental Sn is a competing phase."], "structure": {"cell": {"a": 8.219, "c": 5.59}, "sites": [["Ti", "4d", "1/3", "2/3", 0], ["Ti", "6g", 0.2605, 0, 0.25], ["Sn", "6g", 0.6027, 0, 0.25], ["As", "2b", 0, 0, 0]], "relaxed_in": "r²SCAN", "before_relaxation": {"source": "a guess, made by putting other elements into another crystal's structure, and relaxing or resizing it with learned potentials", "space_group": "P6_3/mcm", "cell": {"a": 8.227, "c": 5.617}, "sites": [["Ti", "4d", "1/3", "2/3", 0], ["Ti", "6g", 0.2607, 0, 0.25], ["Sn", "6g", 0.6025, 0, 0.25], ["As", "2b", 0, 0, 0]]}}, "values": {"formation_energy_eV_per_atom": -0.587, "energy_above_hull_meV_per_atom": 0, "cohesive_energy_eV_per_atom": 4.59, "band_gap_eV": 0.0, "states_at_fermi_level_per_eV_per_atom": 0.51, "unenhanced_sommerfeld_coefficient_mJ_per_K2_per_mol_of_atoms": 1.19, "density_g_per_cm3": 6.81, "volume_Å3_per_atom": 18.17, "magnetic_order": "none", "formation_energy_with_spin_orbit_eV_per_atom": -0.587, "band_gap_with_spin_orbit_eV": 0.0, "states_at_fermi_level_with_spin_orbit_per_eV_per_atom": 0.51, "dimensions_of_bonding": 3, "is_polar": false, "nearest_neighbours_Å": {"Ti–As": 2.56, "Ti–Ti": 2.79, "Ti–Sn": 2.81}, "neighbours": {"Ti1": "8 Ti (2 at 2.79 and 6 at 3.38 Å) and 6 Sn at 2.88 Å", "Ti2": "2 As at 2.56 Å, 5 Sn (1 at 2.81, 2 at 2.87 and 2 at 3.01 Å) and 4 Ti at 3.38 Å", "Sn": "9 Ti at 2.81 to 3.01 Å and 2 Sn at 3.27 Å", "As": "6 Ti at 2.56 Å and 2 As at 2.79 Å"}, "lowest_mixture_of_other_formulas": [{"formula": "Ti6Sn5", "space_group": "P6_3/mmc", "share_of_atoms": 0.589, "formation_energy_eV_per_atom": -0.397, "structure_is_from": "the Materials Project"}, {"formula": "Ti12As7", "space_group": "P-6", "share_of_atoms": 0.302, "formation_energy_eV_per_atom": -0.997, "structure_is_from": "our own calculations"}, {"formula": "Ti2Sn3", "space_group": "Cmce", "share_of_atoms": 0.109, "formation_energy_eV_per_atom": -0.303, "structure_is_from": "the Materials Project"}], "energy_above_that_mixture_meV_per_atom": -19}, "notes_on_the_results": {"notes": ["The formation energy is relative to ω-Ti (lower in r²SCAN than its usual form), grey Sn and black As (not its usual form).", "The relaxed crystal is itself among the listed phases, one built by analogy with a form of Zr₅Sn₃As.", "No lower state came from starting with parallel or opposed spins."]}, "run_times": {"relaxation_and_ground_state": ["The learned potential PET-MAD, first guess at the structure, which DFT may not use (18 atoms): 8 s on 4 vCPUs (AMD EPYC).", "r²SCAN single point, 5 runs (18 atoms): from 15 s (175 k-points, light settings) to 28 s (324 k-points) on 4 vCPUs (Intel Xeon), summing to 1.8 min.", "r²SCAN single point, 8 runs (spin-polarised, light settings): from 8 s (18 atoms, 175 k-points) to 73 s (36 atoms, 100 k-points) on 16 vCPUs, summing to 3.3 min.", "r²SCAN relaxation (18 atoms, 175 k-points, 5 steps): 20 s on 16 vCPUs (Intel Xeon).", "r²SCAN single point with band energies (18 atoms, 175 k-points, bands at 78 k-points): 14 s on 16 vCPUs (Intel Xeon).", "r²SCAN single point with density of states (18 atoms, 96 k-points, 768-point k-mesh for the density of states): 15 s on 16 vCPUs (Intel Xeon).", "r²SCAN+SOC single point with density of states (18 atoms, 96 k-points, 768-point k-mesh for the density of states): 49 s on 16 vCPUs (Intel Xeon).", "Together these used 86 vCPU-minutes."]}}